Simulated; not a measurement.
{"formula": "AsTeSe4", "space_group": "C2/m", "property": "plasma frequency and Fermi velocity", "method": {"name": "r²SCAN+rVV10", "program": "The DFT code and BoltzTraP2 26.3.1", "known_error": "In our tests on 28 metals, its plasma frequencies missed the measured ones by 13% in the median and were mostly too high, most of all in the magnets Fe and FeSn, at 1.7 and 2.6 times the measured."}, "notes": ["BoltzTraP2 interpolated the bands from 914 irreducible k-points. The sums over the Fermi surface are at 300 K, without spin–orbit coupling. The plasma frequency is Drude's, unscreened. All electrons are taken to have one mean free path λ, which isn't calculated. Correlations that make electrons heavier are left out."], "values": {"plasma_frequency_eV": 3.34, "rms_fermi_velocity_1e5_m_per_s": 4.93, "resistivity_times_mean_free_path_1e-16_ohm_m2": 22.5, "lowest_plasma_frequency_eV": 2.94, "highest_plasma_frequency_eV": 3.56, "resistivity_times_mean_free_path_along_best_axis_1e-16_ohm_m2": 20.0, "resistivity_times_mean_free_path_along_worst_axis_1e-16_ohm_m2": 27.1}, "structure": {"cell": {"a": 12.502, "b": 3.756, "c": 6.497, "beta": 99.77}, "sites": [["As", "2a", 0, 0, 0], ["Te", "2d", 0, 0.5, 0.5], ["Se", "4i", 0.1355, 0, 0.3635], ["Se", "4i", 0.369, 0, 0.1107]], "relaxed_in": "r²SCAN+rVV10", "starting_structure": "a calculated one from the Alexandria database"}, "ground_state": {"method": "r²SCAN+rVV10", "program": "dft", "energy_above_hull_meV_per_atom": 70, "magnetic_order": "none"}, "notes_on_the_results": {"notes": ["The plasma frequency is 3.56 eV along b, 3.49 at 2° from c and 2.94 at 2° from the normal to the bc plane, with a root mean square of 3.34. On their own k-mesh, these sums have 0.44 states per eV and atom at the Fermi level.", "The resistivity times λ is 20.0 × 10⁻¹⁶ Ω m² along b, 21.5 along c and 27.1 normal to the bc plane, with a harmonic mean of 22.5."]}, "run_times": {"this_property": ["r²SCAN+rVV10 single point with band energies, 5 runs (6 atoms, 324 k-points): from 8 s (bands at 121 k-points) to 16 s (bands at 914 k-points) on 16 vCPUs (AMD EPYC), summing to 62 s.", "BoltzTraP2, band interpolation and Boltzmann transport, 3 runs (6 atoms, 2 bands): from 3 s (121 irreducible k-points) to 5 s (914 irreducible k-points) on 4 vCPUs (AMD EPYC), summing to 12 s.", "Together these used 17 vCPU-minutes."]}}